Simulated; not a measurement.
{"material": "amorphous Mg₀.₇Hf₀.₃O₁.₃ on monolayer WS₂", "family": "amorphous insulators on monolayer channels", "design": {"channel": "WS2", "host": "Mg", "guest": "Hf", "share": 0.3, "nitrogen": 0}, "what": "one periodic stack of amorphous Mg₀.₇Hf₀.₃O₁.₃ and monolayer WS₂, with two interfaces", "formula": "Hf17Mg39W12H8O77S24", "method": "A stack is periodic, with one perfect trigonal prismatic sheet of 12 formula units between the two faces of a film of the insulator. The film was melted and quenched alone by the learned potential PET-MAD, with every mass set to 25 u, and four hydrogens on each face, which extra anions balance (two H₂O in an oxide). Restraints kept it within 21 Å, the anions apart, and each hydrogen on an anion near its face. That potential, with D3's dispersion, laid the sheet on the film and set the stack's height. Then r²SCAN+rVV10 relaxed its atoms for up to about eight steps at Γ, and r²SCAN at one other k-point lined up the sheet and the film's middle by the potentials at their atoms. The insulator's edges are medians over 6 cells of the glass alone, which PET-MAD quenched and r²SCAN relaxed. They are from PBE0 with 1/ε∞ of exact exchange, in one snapshot of PET-MAD's zero-point and 300 K vibrations. The sheet is cut from the 2H crystal, as r²SCAN+rVV10 relaxes that. Its edges are the free sheet's in HSE06, each moved as spin–orbit coupling moves r²SCAN's. The code is our DFT code, but for the crystal, the spin–orbit shifts and the glass's ε∞, which are VASP's.", "check_against_measurements": {"summary": "This method failed its check, against 20 barriers for holes by photoemission on MoS₂ and WS₂ of one or more layers. A change of insulator was 1.31 eV off (root mean square), where 0.5 was allowed and predicting no change gives 1.28. The values were 1.0 eV off, and the worst, one each of TiO₂ and ZnO, 2.5 eV. Three changes of channel on silica were 0.95 eV off, against 0.57. Six conduction edges by internal photoemission were from 0.4 eV too low to 1.4 eV too high. These figures are from before hydrogen was tethered to the anions in the melt. The channel's gap, which the barrier for electrons subtracts, is unchecked, as are the density, the permittivity and the bonds.", "properties": {}}, "caveats": ["The barriers rest on the dipoles of the film's faces, which the potential and the assumed amount of hydrogen set, and the standard errors leave that out. The potential feels no long-range field, and nothing keeps a film unpolarised. So a stack's barriers are for the film's middle, between faces whose own can differ by 2 eV. An insulator that is grown on a sheet may meet it quite differently, and its screening of the sheet's gap isn't included.", "A stack has a gap if r²SCAN gives it over 0.3 eV at its one k-point. The others are averaged in, and the mean is unsound if they are the majority.", "By our own rule, a cell is partly crystallised if its cations' strongest Bragg peak is over half a perfect crystal's. Glassy ones have 0.15 to 0.4 of it, and some lie between.", "The hybrid's gaps of these glasses can miss those of real films by about 2 eV either way. Silica's is 9.9 eV against a measured 8.9 (Afanas'ev and Stesmans, 2000).", "The quick quench leaves defects in some films, such as molecules of water, or silicon with under four anions."], "this_stack": {"electron_barrier_ev": 2.045, "hole_barrier_ev": 1.864, "r2scan_gap_at_one_k_point_ev": 2.002}, "mean_of_all_stacks": {"electron_barrier_ev": 2.588, "hole_barrier_ev": 1.318, "percent_with_a_gap": 100.0}, "partly_crystallised": false, "strongest_bragg_peak_of_the_cations": 0.249, "closest_pair_across_without_hydrogen": {"atoms": "S–O", "angstrom": 2.88}, "hydrogens_on_no_anion": 0, "oxygens_with_two_or_more_hydrogens": 0, "quench_ps": 14.7, "structure_from_learned_potential": {"lattice_angstrom": [[10.97, 0.0, 0.0], [-5.485, 9.5, 0.0], [0.0, 0.0, 24.143]], "sites_fractional": [["W", 0.1444, 0.6507, 0.0577], ["S", 0.8089, 0.316, 0.9934], ["S", 0.8127, 0.317, 0.1227], ["W", 0.3114, 0.9827, 0.059], ["S", 0.9769, 0.6499, 0.9939], ["S", 0.9786, 0.6487, 0.1236], ["W", 0.1441, 0.1505, 0.0586], ["S", 0.8109, 0.8152, 0.994], ["S", 0.8109, 0.8171, 0.124], ["W", 0.3115, 0.4825, 0.0576], ["S", 0.9777, 0.1485, 0.9927], ["S", 0.9761, 0.1506, 0.1215], ["W", 0.4781, 0.8166, 0.0588], ["S", 0.145, 0.4839, 0.9924], ["S", 0.1432, 0.4822, 0.1199], ["W", 0.4771, 0.3166, 0.059], ["S", 0.1413, 0.9809, 0.9956], ["S", 0.1451, 0.9843, 0.1232], ["W", 0.6446, 0.65, 0.0591], ["S", 0.3112, 0.3155, 0.9935], ["S", 0.3097, 0.3171, 0.1232], ["W", 0.8102, 0.9821, 0.0581], ["S", 0.4788, 0.6504, 0.9938], ["S", 0.4762, 0.6486, 0.1233], ["W", 0.6445, 0.1493, 0.0588], ["S", 0.312, 0.8175, 0.9938], ["S", 0.3101, 0.816, 0.1232], ["W", 0.8109, 0.4831, 0.0587], ["S", 0.4784, 0.1502, 0.9948], ["S", 0.4775, 0.1502, 0.1236], ["W", 0.976, 0.8148, 0.0596], ["S", 0.644, 0.4829, 0.9941], ["S", 0.6441, 0.4829, 0.1237], ["W", 0.9763, 0.3155, 0.0565], ["S", 0.6439, 0.983, 0.9938], ["S", 0.645, 0.9836, 0.1236], ["O", 0.6189, 0.0712, 0.6932], ["Hf", 0.8118, 0.5573, 0.3399], ["Mg", 0.7093, 0.8134, 0.4392], ["O", 0.1267, 0.0586, 0.3491], ["O", 0.2964, 0.2797, 0.2596], ["Mg", 0.4758, 0.3918, 0.294], ["Mg", 0.9395, 0.1162, 0.7962], ["Mg", 0.0118, 0.926, 0.4098], ["Mg", 0.4084, 0.6678, 0.3564], ["O", 0.3248, 0.6665, 0.5521], ["O", 0.6321, 0.502, 0.4136], ["Mg", 0.1069, 0.4503, 0.7638], ["O", 0.6141, 0.7911, 0.3707], ["Mg", 0.4327, 0.0713, 0.7064], ["O", 0.0392, 0.1537, 0.7216], ["Hf", 0.4493, 0.4803, 0.4514], ["O", 0.6827, 0.9528, 0.4844], ["O", 0.8167, 0.5044, 0.5125], ["Mg", 0.5817, 0.3887, 0.7234], ["O", 0.137, 0.8732, 0.2545], ["O", 0.7605, 0.3894, 0.7422], ["Mg", 0.4287, 0.6132, 0.732], ["O", 0.787, 0.2416, 0.4821], ["Mg", 0.4023, 0.949, 0.3544], ["O", 0.0415, 0.0682, 0.2333], ["O", 0.7785, 0.9288, 0.2763], ["O", 0.7182, 0.8627, 0.7017], ["O", 0.5336, 0.4046, 0.5101], ["Mg", 0.717, 0.9861, 0.6395], ["O", 0.6544, 0.3979, 0.2995], ["O", 0.2212, 0.274, 0.6241], ["Hf", 0.1922, 0.5191, 0.494], ["Mg", 0.3574, 0.4735, 0.5981], ["Hf", 0.536, 0.8133, 0.5354], ["Mg", 0.9595, 0.3754, 0.2949], ["O", 0.1075, 0.36, 0.3355], ["O", 0.0899, 0.8134, 0.5282], ["Hf", 0.5899, 0.9401, 0.7581], ["Mg", 0.1889, 0.2047, 0.522], ["O", 0.5655, 0.529, 0.6059], ["O", 0.8465, 0.1871, 0.6186], ["O", 0.2404, 0.5968, 0.2308], ["O", 0.7321, 0.8444, 0.5877], ["Mg", 0.1662, 0.7029, 0.2694], ["Mg", 0.9529, 0.6714, 0.468], ["O", 0.3583, 0.5945, 0.6557], ["Mg", 0.485, 0.0438, 0.587], ["O", 0.2963, 0.4106, 0.5186], ["O", 0.3218, 0.3156, 0.4013], ["O", 0.5726, 0.6688, 0.4967], ["Hf", 0.2462, 0.102, 0.6369], ["O", 0.0393, 0.9633, 0.6318], ["O", 0.7794, 0.3787, 0.3919], ["Hf", 0.7381, 0.7384, 0.7752], ["O", 0.0356, 0.4681, 0.5524], ["O", 0.9861, 0.0871, 0.5368], ["Hf", 0.4503, 0.1513, 0.836], ["O", 0.2764, 0.4397, 0.7609], ["Hf", 0.1108, 0.2235, 0.3843], ["O", 0.3738, 0.7825, 0.7246], ["O", 0.9909, 0.3134, 0.8195], ["O", 0.8575, 0.7957, 0.4813], ["Hf", 0.655, 0.3534, 0.4606], ["O", 0.805, 0.6989, 0.293], ["O", 0.7475, 0.0899, 0.7965], ["O", 0.2237, 0.0567, 0.7226], ["O", 0.9145, 0.9164, 0.7942], ["Mg", 0.9777, 0.6438, 0.8344], ["O", 0.9053, 0.4684, 0.8712], ["Mg", 0.3234, 0.1328, 0.3937], ["O", 0.8692, 0.7156, 0.7094], ["O", 0.4642, 0.246, 0.6646], ["Mg", 0.9357, 0.3797, 0.4273], ["Mg", 0.0425, 0.2619, 0.6549], ["Mg", 0.0035, 0.9469, 0.7144], ["O", 0.2589, 0.907, 0.4154], ["Mg", 0.9895, 0.6271, 0.5783], ["O", 0.4516, 0.5615, 0.2993], ["Mg", 0.1343, 0.7088, 0.3822], ["Hf", 0.9437, 0.5536, 0.7], ["Mg", 0.8818, 0.1161, 0.4775], ["O", 0.992, 0.565, 0.3114], ["O", 0.0728, 0.6118, 0.7675], ["O", 0.7978, 0.1906, 0.2994], ["Hf", 0.7119, 0.6943, 0.6489], ["O", 0.7808, 0.6274, 0.8321], ["Mg", 0.2423, 0.8073, 0.7775], ["O", 0.3398, 0.5814, 0.4312], ["Mg", 0.6937, 0.5989, 0.5325], ["O", 0.29, 0.0863, 0.8895], ["Mg", 0.6471, 0.7316, 0.2979], ["O", 0.4398, 0.9394, 0.5142], ["O", 0.9616, 0.7283, 0.3919], ["Mg", 0.5906, 0.0583, 0.4559], ["O", 0.848, 0.6926, 0.5932], ["O", 0.412, 0.1196, 0.3238], ["O", 0.6198, 0.2304, 0.5645], ["O", 0.5951, 0.0458, 0.377], ["Mg", 0.7347, 0.004, 0.345], ["O", 0.9068, 0.0445, 0.4041], ["O", 0.44, 0.2803, 0.7817], ["O", 0.8288, 0.4417, 0.6305], ["Mg", 0.2432, 0.089, 0.2809], ["Mg", 0.7816, 0.2627, 0.6864], ["Mg", 0.9408, 0.892, 0.2733], ["O", 0.0342, 0.3246, 0.2302], ["O", 0.5231, 0.8885, 0.6101], ["Mg", 0.8873, 0.1176, 0.245], ["Mg", 0.5241, 0.3296, 0.587], ["Hf", 0.3169, 0.7475, 0.642], ["O", 0.2948, 0.754, 0.3331], ["O", 0.5708, 0.7586, 0.793], ["O", 0.9912, 0.3892, 0.6982], ["Mg", 0.7974, 0.2981, 0.8212], ["O", 0.1352, 0.1633, 0.8269], ["Mg", 0.2464, 0.428, 0.2665], ["Hf", 0.939, 0.8939, 0.5551], ["Hf", 0.2358, 0.2422, 0.7604], ["O", 0.5963, 0.5765, 0.7206], ["Hf", 0.8301, 0.3212, 0.5645], ["O", 0.4389, 0.999, 0.7853], ["O", 0.4794, 0.1646, 0.4504], ["O", 0.1302, 0.8307, 0.8326], ["O", 0.1062, 0.672, 0.6467], ["O", 0.075, 0.5787, 0.4459], ["O", 0.0613, 0.3092, 0.4534], ["Mg", 0.0954, 0.9773, 0.8473], ["O", 0.1702, 0.0707, 0.4611], ["O", 0.3172, 0.1251, 0.5574], ["Mg", 0.6387, 0.217, 0.3291], ["Hf", 0.2734, 0.9717, 0.4928], ["O", 0.6298, 0.2448, 0.8649], ["O", 0.3302, 0.9575, 0.6405], ["H", 0.1286, 0.1596, 0.2308], ["H", 0.1332, 0.8842, 0.2148], ["H", 0.3331, 0.6591, 0.2167], ["H", 0.046, 0.373, 0.1958], ["H", 0.2945, 0.0452, 0.9242], ["H", 0.8551, 0.4491, 0.9056], ["H", 0.7199, 0.5361, 0.848], ["H", 0.0281, 0.3465, 0.856]]}, "structure_after_r2scan": {"lattice_angstrom": [[10.97, 0.0, 0.0], [-5.485, 9.5, 0.0], [0.0, 0.0, 24.143]], "sites_fractional": [["W", 0.1064, 0.6452, 0.054], ["S", 0.7711, 0.3094, 0.9909], ["S", 0.775, 0.3117, 0.121], ["W", 0.2735, 0.9779, 0.0551], ["S", 0.9382, 0.6445, 0.9901], ["S", 0.9408, 0.6443, 0.1203], ["W", 0.1063, 0.1443, 0.0554], ["S", 0.7729, 0.8104, 0.99], ["S", 0.7727, 0.8107, 0.1207], ["W", 0.2733, 0.4772, 0.0546], ["S", 0.9394, 0.1433, 0.9898], ["S", 0.9382, 0.1438, 0.1195], ["W", 0.4398, 0.8107, 0.0551], ["S", 0.1066, 0.4775, 0.9891], ["S", 0.1066, 0.4792, 0.1178], ["W", 0.4394, 0.3111, 0.0562], ["S", 0.1045, 0.9766, 0.9907], ["S", 0.1069, 0.9774, 0.12], ["W", 0.6066, 0.6442, 0.0552], ["S", 0.2736, 0.3098, 0.9901], ["S", 0.2718, 0.3112, 0.1206], ["W", 0.7723, 0.9765, 0.0551], ["S", 0.4405, 0.6444, 0.9899], ["S", 0.4395, 0.6435, 0.1199], ["W", 0.6071, 0.1443, 0.0566], ["S", 0.2743, 0.8123, 0.9895], ["S", 0.2724, 0.8104, 0.1197], ["W", 0.773, 0.4772, 0.0557], ["S", 0.4431, 0.1462, 0.9921], ["S", 0.4389, 0.1438, 0.1214], ["W", 0.9389, 0.8105, 0.0556], ["S", 0.6059, 0.4766, 0.9906], ["S", 0.6067, 0.4781, 0.1209], ["W", 0.9392, 0.3108, 0.0543], ["S", 0.6062, 0.9785, 0.9905], ["S", 0.6061, 0.9759, 0.1208], ["O", 0.6302, 0.0728, 0.6948], ["Hf", 0.8237, 0.5618, 0.341], ["Mg", 0.7221, 0.8188, 0.4406], ["O", 0.1243, 0.0517, 0.3455], ["O", 0.3083, 0.2822, 0.2599], ["Mg", 0.4851, 0.396, 0.2967], ["Mg", 0.9472, 0.117, 0.7981], ["Mg", 0.0202, 0.9247, 0.4114], ["Mg", 0.4192, 0.6698, 0.3581], ["O", 0.3339, 0.6742, 0.553], ["O", 0.6445, 0.506, 0.414], ["Mg", 0.1136, 0.4525, 0.7656], ["O", 0.6246, 0.7931, 0.3722], ["Mg", 0.4421, 0.0703, 0.707], ["O", 0.0395, 0.1501, 0.723], ["Hf", 0.4631, 0.4839, 0.4523], ["O", 0.6936, 0.9561, 0.4863], ["O", 0.8292, 0.507, 0.5144], ["Mg", 0.5899, 0.389, 0.7226], ["O", 0.1547, 0.8786, 0.2549], ["O", 0.7684, 0.3902, 0.7434], ["Mg", 0.4384, 0.6156, 0.7333], ["O", 0.8007, 0.2452, 0.4826], ["Mg", 0.4135, 0.9506, 0.3553], ["O", 0.0472, 0.0682, 0.2303], ["O", 0.7901, 0.9342, 0.2784], ["O", 0.7279, 0.8643, 0.7035], ["O", 0.5457, 0.4073, 0.51], ["Mg", 0.7283, 0.9883, 0.6415], ["O", 0.6642, 0.4024, 0.3011], ["O", 0.2388, 0.2814, 0.6371], ["Hf", 0.2052, 0.5219, 0.4962], ["Mg", 0.3698, 0.4721, 0.6027], ["Hf", 0.5476, 0.8156, 0.5369], ["Mg", 0.9693, 0.3776, 0.2956], ["O", 0.115, 0.3582, 0.3364], ["O", 0.1026, 0.8183, 0.5294], ["Hf", 0.598, 0.9409, 0.7595], ["Mg", 0.1985, 0.2071, 0.5169], ["O", 0.5772, 0.5274, 0.607], ["O", 0.8553, 0.189, 0.6193], ["O", 0.2534, 0.6002, 0.2302], ["O", 0.7427, 0.8467, 0.5888], ["Mg", 0.1769, 0.7048, 0.2701], ["Mg", 0.9667, 0.6734, 0.47], ["O", 0.3874, 0.6106, 0.6554], ["Mg", 0.5018, 0.0488, 0.5886], ["O", 0.3085, 0.4132, 0.522], ["O", 0.3336, 0.3182, 0.4008], ["O", 0.5848, 0.6714, 0.4979], ["Hf", 0.2562, 0.1029, 0.6375], ["O", 0.0496, 0.9663, 0.6327], ["O", 0.7935, 0.3827, 0.3927], ["Hf", 0.7456, 0.7395, 0.7759], ["O", 0.048, 0.4693, 0.5542], ["O", 0.0006, 0.0906, 0.538], ["Hf", 0.4517, 0.155, 0.8353], ["O", 0.2823, 0.442, 0.7597], ["Hf", 0.121, 0.2218, 0.3846], ["O", 0.381, 0.788, 0.7257], ["O", 0.9973, 0.3144, 0.821], ["O", 0.8704, 0.799, 0.4824], ["Hf", 0.6688, 0.3568, 0.4614], ["O", 0.8216, 0.7082, 0.2958], ["O", 0.7528, 0.0885, 0.7999], ["O", 0.2315, 0.0546, 0.7234], ["O", 0.923, 0.9169, 0.7958], ["Mg", 0.9806, 0.6396, 0.8358], ["O", 0.9068, 0.463, 0.8732], ["Mg", 0.3387, 0.137, 0.3952], ["O", 0.8785, 0.7173, 0.7105], ["O", 0.4771, 0.2435, 0.664], ["Mg", 0.9499, 0.3801, 0.4274], ["Mg", 0.0494, 0.2632, 0.657], ["Mg", 0.0097, 0.9476, 0.7145], ["O", 0.2725, 0.9081, 0.417], ["Mg", 0.0004, 0.6299, 0.5801], ["O", 0.4616, 0.5664, 0.2991], ["Mg", 0.1466, 0.7098, 0.3838], ["Hf", 0.9522, 0.5567, 0.7009], ["Mg", 0.8933, 0.1185, 0.4792], ["O", 0.0026, 0.5672, 0.3113], ["O", 0.0789, 0.6132, 0.7691], ["O", 0.8065, 0.1936, 0.2991], ["Hf", 0.7196, 0.6945, 0.6498], ["O", 0.7853, 0.6245, 0.8323], ["Mg", 0.2478, 0.8098, 0.7784], ["O", 0.3521, 0.5843, 0.4331], ["Mg", 0.7056, 0.6003, 0.5339], ["O", 0.2887, 0.0659, 0.8897], ["Mg", 0.6603, 0.7361, 0.2993], ["O", 0.4514, 0.9446, 0.5157], ["O", 0.9745, 0.7286, 0.3937], ["Mg", 0.6025, 0.0619, 0.4574], ["O", 0.859, 0.6951, 0.5949], ["O", 0.4224, 0.1216, 0.3252], ["O", 0.6313, 0.2345, 0.5632], ["O", 0.606, 0.0486, 0.3783], ["Mg", 0.7448, 0.007, 0.3466], ["O", 0.9154, 0.0447, 0.4056], ["O", 0.4456, 0.2835, 0.7801], ["O", 0.8395, 0.4443, 0.6314], ["Mg", 0.258, 0.0919, 0.2809], ["Mg", 0.7903, 0.2658, 0.6866], ["Mg", 0.9604, 0.9074, 0.2821], ["O", 0.0443, 0.3266, 0.2302], ["O", 0.5365, 0.8937, 0.611], ["Mg", 0.8967, 0.1202, 0.2458], ["Mg", 0.5315, 0.3288, 0.5863], ["Hf", 0.329, 0.7526, 0.6419], ["O", 0.3059, 0.7553, 0.3335], ["O", 0.5778, 0.759, 0.7939], ["O", 0.9994, 0.3906, 0.6997], ["Mg", 0.7998, 0.2954, 0.8208], ["O", 0.1505, 0.1668, 0.8258], ["Mg", 0.2544, 0.428, 0.2667], ["Hf", 0.9488, 0.896, 0.5568], ["Hf", 0.2418, 0.2448, 0.7572], ["O", 0.6059, 0.5777, 0.7218], ["Hf", 0.8421, 0.3252, 0.5651], ["O", 0.4481, 0.004, 0.7872], ["O", 0.4925, 0.1689, 0.4514], ["O", 0.1349, 0.8261, 0.8358], ["O", 0.117, 0.6725, 0.6484], ["O", 0.0868, 0.5783, 0.4473], ["O", 0.0758, 0.3079, 0.4545], ["Mg", 0.1001, 0.9762, 0.8443], ["O", 0.1831, 0.0736, 0.458], ["O", 0.3219, 0.1318, 0.5572], ["Mg", 0.6495, 0.2209, 0.3301], ["Hf", 0.2865, 0.975, 0.4938], ["O", 0.6306, 0.2478, 0.8648], ["O", 0.3414, 0.9591, 0.6398], ["H", 0.1355, 0.1582, 0.2287], ["H", 0.1378, 0.8838, 0.2159], ["H", 0.3538, 0.6639, 0.2296], ["H", 0.0555, 0.3769, 0.1962], ["H", 0.276, 0.979, 0.9054], ["H", 0.8379, 0.4415, 0.9017], ["H", 0.7205, 0.5299, 0.8446], ["H", 0.0294, 0.3482, 0.8579]]}, "definitions": "The barrier for holes is the channel's valence edge less the insulator's, and that for electrons is the insulator's conduction edge less the channel's. By our own rule, the glass's valence edge passes over one filled level for every 20 anions, which in oxides usually puts it 0.2 to 0.7 eV under the highest, and with nitrogen can put it further. Its conduction edge passes over up to as many empty levels that are spread over fewer than ten atoms.", "run_times": ["r²SCAN and HSE06 on the channel in our DFT code, 2 runs (3 to 12 atoms): 22 to 28 s each on 16 vCPUs (AMD EPYC, Intel Xeon).", "melt, quench and vibrations of the glass with PET-MAD, 6 runs (115 atoms): 2,476 to 5,601 s each on 4 vCPUs (AMD EPYC).", "r²SCAN relaxation of the glass in our DFT code, 6 runs (115 atoms): 113 to 581 s each on 16 vCPUs (AMD EPYC, Intel Xeon).", "levels of the glass in our DFT code, once with HSE06 and twice with dielectric-dependent PBE0, 6 runs (115 atoms): 352 to 670 s each on 16 vCPUs (AMD EPYC, Intel Xeon).", "melt and quench of the film with PET-MAD, 16 runs (141 atoms): 2,370 to 2,700 s each on 4 vCPUs (AMD EPYC).", "relaxation of the sheet on the film with PET-MAD and D3, 16 runs (177 atoms): 477 to 722 s each on 4 vCPUs (AMD EPYC, Intel Xeon).", "r²SCAN+rVV10 relaxation of the stack in our DFT code, 16 runs (177 atoms): 84 to 195 s each on 16 vCPUs (AMD EPYC, Intel Xeon)."]}